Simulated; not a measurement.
{"formula": "Sr8Ga2O", "space_group": "C2/m", "property": "relaxed structure and formation energy", "method": {"name": "r²SCAN+rVV10", "program": "dft", "known_error": "On layered crystals in our tests, it missed measured formation enthalpies by 0.08 eV per atom and volumes by 1.9% on average. Its competing phases and elements may have used one too. Put on one zero, their energies agreed within 0.13 meV per atom in nine of ten, but about one magnetic run in fifty ended in another state."}, "notes": ["A learned potential took the relaxation's first steps, and DFT finished it. No distortion of lower symmetry was looked for, except any that an order of spins or orbitals brings, so the crystal may be unstable against one.", "The hull is built from a list of measured and predicted phases of these elements, in the same method. Most of those were relaxed by a learned potential and then loosely by DFT, which in a few left the potential's cell as it was.", "The states at the Fermi level are averaged over about 0.1 eV.", "A label such as Sr1 counts that element's sites, in the structure's order.", "Our list of phases has no other structure of this formula, so none was compared.", "r²SCAN+rVV10 can give a metal moments that are too large, or that the real one lacks, and can choose the wrong order."], "caution": "Some of these results are doubtful; see the notes after them.", "structure": {"cell": {"a": 30.384, "b": 4.316, "c": 6.597, "beta": 97.62}, "sites": [["Sr", "4i", 0.0664, 0, 0.2638], ["Sr", "4i", 0.1613, 0, 0.8154], ["Sr", "4i", 0.3, 0, 0.6656], ["Sr", "4i", 0.4637, 0, 0.2022], ["Ga", "4i", 0.2579, 0, 0.112], ["O", "2a", 0, 0, 0]], "relaxed_in": "r²SCAN+rVV10", "before_relaxation": {"source": "a calculated one from the Alexandria database", "space_group": "C2/m", "cell": {"a": 30.46, "b": 4.363, "c": 6.685, "beta": 98.2}, "sites": [["Sr", "4i", 0.0657, 0, 0.261], ["Sr", "4i", 0.1616, 0, 0.8175], ["Sr", "4i", 0.3005, 0, 0.6675], ["Sr", "4i", 0.4626, 0, 0.2108], ["Ga", "4i", 0.2575, 0, 0.1169], ["O", "2a", 0, 0, 0]]}}, "values": {"formation_energy_eV_per_atom": -0.647, "energy_above_hull_meV_per_atom": 95, "cohesive_energy_eV_per_atom": 2.87, "band_gap_eV": 0.0, "states_at_fermi_level_per_eV_per_atom": 0.49, "unenhanced_sommerfeld_coefficient_mJ_per_K2_per_mol_of_atoms": 1.16, "density_g_per_cm3": 3.32, "volume_Å3_per_atom": 38.98, "magnetic_order": "ferrimagnetic", "kind_of_order_is_decided_in_this_method": false, "net_moment_μB_per_formula_unit": 0.14, "dimensions_of_bonding": 2, "is_polar": false, "nearest_neighbours_Å": {"Sr–O": 2.48, "Ga–Ga": 2.62, "Sr–Ga": 3.25}, "neighbours": {"Sr1": "1 O at 2.48 Å", "Sr2": "3 Ga (2 at 3.26 and 1 at 3.30 Å) and 4 Sr (2 at 4.09 and 2 at 4.14 Å)", "Sr3": "4 Ga (2 at 3.25, 1 at 3.36 and 1 at 3.71 Å) and 6 Sr (2 at 4.09, 2 at 4.11 and 2 at 4.14 Å)", "Sr4": "2 O at 2.84 Å (99° apart)", "Ga": "2 Ga at 2.62 Å (111° apart) and 7 Sr at 3.25 to 3.71 Å", "O": "6 Sr (2 at 2.48 and 4 at 2.84 Å, the nearest two 180° apart) [OSr₆ octahedron, uneven bonds, angles 81 to 99°]"}, "shortest_distances_of_other_pairs_Å": {"Sr–Sr": 3.68}, "lowest_mixture_of_other_formulas": [{"formula": "Sr", "share_of_atoms": 0.429}, {"formula": "Sr8Ga7", "space_group": "P2_13", "share_of_atoms": 0.39, "formation_energy_eV_per_atom": -0.483, "structure_is_from": "the Materials Project"}, {"formula": "SrO", "space_group": "Fm-3m", "share_of_atoms": 0.182, "formation_energy_eV_per_atom": -3.043, "structure_is_from": "the Materials Project"}], "energy_above_that_mixture_meV_per_atom": 95}, "notes_on_the_results": {"notes": ["The strongest bonds, judged by their lengths, form layers and chains, and the shortest contact between those is Sr–Sr at 4.24 Å. That joins two of one kind of part, and not parts of different kinds.", "The formation energy is relative to fcc Sr (ferromagnetic in r²SCAN+rVV10, unlike the real metal; the moments lower it by about 8 meV per atom), α-Ga and O₂ molecules.", "The magnetic order is undecided, since the lowest states are too close to rank with confidence.", "In its magnetic order, a distortion shifts atoms by up to 0.03 Å, which is averaged out in the structure that is given. Before that averaging, half of Sr4 has 2 O at 2.81 Å and half has 2 O at 2.87 Å.", "The Sr–Sr contact of 4.24 Å isn't counted as a bond, but is at most 5% longer than the bonds in Sr metal, so the crystal's bonding may well be three-dimensional after all."]}, "run_times": {"relaxation_and_ground_state": ["The learned potential PET-MAD, first guess at the structure, which DFT may not use (11 atoms): 12 s on 4 vCPUs (AMD EPYC).", "r²SCAN+rVV10 single point (11 atoms, 36 k-points, spin-polarised): 46 s on 4 vCPUs (AMD EPYC).", "r²SCAN+rVV10 single point, 10 runs (11 atoms, 80 k-points, light settings): from 7 s to 64 s (spin-polarised) on 16 vCPUs (AMD EPYC), summing to 5.2 min.", "r²SCAN+rVV10 relaxation, 6 runs (11 atoms): from 40 s (288 k-points, 6 steps) to 7.6 min (288 k-points, spin-polarised, 6 steps) on 16 vCPUs, summing to 15 min.", "r²SCAN+rVV10 single point with band energies (11 atoms, 288 k-points, bands at 180 k-points, spin-polarised): 2.9 min on 16 vCPUs (AMD EPYC).", "Together these used 6.2 vCPU-hours."]}}